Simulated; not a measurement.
{"formula": "ZnCoMnF6", "space_group": "P-31c", "property": "Bader charges", "method": {"name": "r²SCAN+U (U = 2.3 eV on Co and 1.7 eV on Mn), with Bader's analysis of the density", "program": "our DFT code", "known_error": "In our tests on over 100 crystals, our DFT code's and VASP's mean charges of an element differed by 0.01 e in the median, and by about 0.3 e at most, in perchlorates, where our DFT code's match a calculation with all the electrons."}, "notes": ["A Bader charge is not an oxidation state: in a salt it's usually smaller, and in an alloy it also counts how the atoms share the space.", "Our own script averages the atoms' charges, and gives any maximum of the density on a bond between two like atoms of a non-metal or metalloid to those atoms.", "The remaining notes are on the crystal's structure and ground state.", "In our tests on five chlorides and bromides, the gap in r²SCAN with a U was up to 1.5 eV too narrow. We have tested no fluoride, whose gap may be several eV too narrow.", "r²SCAN+U can choose the wrong magnetic order, or give one to a crystal that really has none."], "structure": {"cell": {"a": 5.233, "c": 9.107}, "sites": [["Zn", "2c", "1/3", "2/3", 0.25], ["Co", "2d", "2/3", "1/3", 0.25], ["Mn", "2b", 0, 0, 0], ["F", "12i", -0.0022, 0.338, 0.632]], "relaxed_in": "r²SCAN+U (U = 2.3 eV on Co and 1.7 eV on Mn)", "starting_structure": "a calculated one from the Alexandria database"}, "values": {"mean_charges_e": {"Zn": 1.52, "Co": 1.54, "Mn": 1.68, "F": -0.79}, "mean_basin_volumes_Å3": {"Zn": 8.5, "Co": 9.1, "Mn": 10.2, "F": 13.4}}, "ground_state": {"method": "r²SCAN+U", "program": "our DFT code", "energy_above_hull_meV_per_atom": 15, "magnetic_order": "ferrimagnetic"}, "run_times": {"this_property": ["Our DFT code, r²SCAN+U single point with Bader charges (18 atoms, 196 k-points, spin-polarised): 20 s on 16 vCPUs (AMD EPYC)."]}}